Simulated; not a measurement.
{"formula": "Ni5Al3", "space_group": "Pbam", "property": "relaxed structure and formation energy", "method": {"name": "r²SCAN", "program": "dft", "known_error": "On alloys and other crystals with few anions or none in our tests, it missed measured formation enthalpies by 0.05 eV per atom and volumes by 1.5% on average. Its competing phases and elements may have used any of our builds. Put on one zero, their energies agreed within 0.13 meV per atom in nine of ten, but about one magnetic run in fifty ended in another state."}, "notes": ["A learned potential took the relaxation's first steps, and DFT finished it. No distortion of lower symmetry was looked for, except any that an order of spins or orbitals brings, so the crystal may be unstable against one.", "The hull is built from a list of measured and predicted phases of these elements, in the same method. Most of those were relaxed by a learned potential and then loosely by DFT, which in a few left the potential's cell as it was.", "In our tests the cohesive energies of 22 transition metals missed by 0.4 eV per atom on average, and a compound carries its elements' errors in proportion.", "The states at the Fermi level are averaged over about 0.1 eV.", "A label such as Ni1 counts that element's sites, in the structure's order.", "The formation energy is relative to ferromagnetic fcc Ni and fcc Al."], "structure": {"cell": {"a": 4.945, "b": 9.795, "c": 3.746}, "sites": [["Ni", "2a", 0, 0, 0], ["Ni", "4g", 0.0686, 0.2531, 0], ["Ni", "4h", 0.1975, 0.6122, 0.5], ["Al", "2c", 0, 0.5, 0], ["Al", "4h", 0.1844, 0.8608, 0.5]], "relaxed_in": "r²SCAN", "before_relaxation": {"source": "a guess, made by putting other elements into another crystal's structure, and relaxing or resizing it with learned potentials", "space_group": "Pbam", "cell": {"a": 4.945, "b": 9.783, "c": 3.74}, "sites": [["Ni", "2a", 0, 0, 0], ["Ni", "4g", 0.0698, 0.2527, 0], ["Ni", "4h", 0.1971, 0.6125, 0.5], ["Al", "2c", 0, 0.5, 0], ["Al", "4h", 0.1849, 0.8612, 0.5]]}}, "values": {"formation_energy_eV_per_atom": -0.556, "energy_above_hull_meV_per_atom": 0, "cohesive_energy_eV_per_atom": 4.81, "band_gap_eV": 0.0, "states_at_fermi_level_per_eV_per_atom": 0.51, "unenhanced_sommerfeld_coefficient_mJ_per_K2_per_mol_of_atoms": 1.19, "density_g_per_cm3": 6.85, "volume_Å3_per_atom": 11.34, "magnetic_order": "none", "dimensions_of_bonding": 3, "is_polar": false, "nearest_neighbours_Å": {"Ni–Al": 2.38}, "neighbours": {"Ni1": "6 Al (2 at 2.47 and 4 at 2.49 Å) and 6 Ni (2 at 2.50 and 4 at 2.64 Å) [cuboctahedron]", "Ni2": "5 Al (1 at 2.44, 2 at 2.47 and 2 at 2.51 Å) and 7 Ni at 2.47 to 2.64 Å [cuboctahedron]", "Ni3": "6 Al at 2.38 to 2.55 Å and 6 Ni (2 at 2.60 and 4 at 2.64 Å)", "Al1": "8 Ni (4 at 2.38, 2 at 2.44 and 2 at 2.47 Å) and 4 Al at 2.79 Å [distorted cuboctahedron]", "Al2": "10 Ni at 2.42 to 2.55 Å and 2 Al at 2.79 Å [cuboctahedron]"}, "lowest_mixture_of_other_formulas": [{"formula": "Ni2Al", "space_group": "Pmma", "share_of_atoms": 0.75, "formation_energy_eV_per_atom": -0.515, "structure_is_by_analogy": true}, {"formula": "NiAl", "space_group": "Pm-3m", "share_of_atoms": 0.25, "formation_energy_eV_per_atom": -0.676, "structure_is_from": "the Materials Project"}], "energy_above_that_mixture_meV_per_atom": -1}, "measured": ["Measured on Al3Ni5 (Cmmm): density 6.7 g/cm³."], "notes_on_the_results": {"notes": ["Another structure of this formula, one from the Materials Project in space group Cmmm, lies 2 meV per atom below the crystal, which counts as a tie, and has nearly the same volume.", "The relaxed crystal is itself among the listed phases, one built by analogy with a form of Pt₅Al₃.", "No lower state came from starting with parallel spins."]}, "run_times": {"relaxation_and_ground_state": ["The learned potential PET-OMat, first guess at the structure, which DFT may not use (16 atoms): 11 s on 4 vCPUs (AMD EPYC).", "r²SCAN single point, 2 runs (16 atoms): 8 s (180 k-points, light settings) and 13 s (48 k-points, spin-polarised) on 4 vCPUs (AMD EPYC).", "r²SCAN single point, 3 runs (16 atoms): from 8 s (504 k-points) to 21 s (180 k-points, spin-polarised, light settings) on 16 vCPUs, summing to 40 s.", "r²SCAN relaxation (16 atoms, 210 k-points, 5 steps): 20 s on 16 vCPUs (Intel Xeon).", "r²SCAN single point with band energies (16 atoms, 240 k-points, bands at 240 k-points): 10 s on 16 vCPUs (AMD EPYC).", "Together these used 21 vCPU-minutes."]}}